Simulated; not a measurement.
{"formula": "AuSi", "space_group": "C2/m", "property": "Mössbauer parameters", "of": {"nucleus": "197Au"}, "method": {"name": "r²SCAN", "program": "dft", "known_error": "Those of linear gold(I) were 11 to 38% too small, and those of square-planar gold(III) up to 1.9 mm/s off, most of all where the measured one is near zero."}, "notes": ["Spin–orbit coupling is left out, which can move the gradients at and beside Au. In our tests it moved some heavy elements' by next to nothing, and Bi's in Bi₂Se₃ by over half.", "The line was fitted to shifts from −1.47 to +2.45 mm/s, so one outside that range may be further off."], "caution": "The crystal's structure or ground state is in some doubt; see the notes after the results.", "values": {"sites": {"Au": {"isomer_shift_mm_per_s": null, "quadrupole_splitting_mm_per_s": 3.95, "Vzz_1e21_V_per_m2": 34.4, "asymmetry": 0.72, "Vzz_axis": "at 80° to its shortest bond (to Si)"}}}, "structure": {"cell": {"a": 5.242, "b": 8.757, "c": 3.855, "beta": 120.46}, "sites": [["Au", "4g", 0, 0.2089, 0], ["Si", "4i", 0.3501, 0, 0.1482]], "relaxed_in": "r²SCAN", "starting_structure": "a calculated one from the Alexandria database"}, "ground_state": {"method": "r²SCAN", "program": "dft", "energy_above_hull_meV_per_atom": 27, "magnetic_order": "none"}, "notes_on_the_results": {"notes": ["The parameters are for atoms at rest. Velocities are for the γ ray of 77.3 keV. The splitting has the sign of eQVzz, for the ground level's tabulated quadrupole moment Q of +547 mb (Stone, IAEA, INDC(NDS)-0833, 2021).", "At Au the isomer shift comes out as +3.40 mm/s.", "By Löwdin's projections in the DFT code, Au's d orbitals hold 9.61 electrons, and dxy + dx²−y² − (dxz + dyz)/2 − dz² is −0.20, with z along the axis of Vzz. These counts move charge from anions to cations, so they compare only between sites with like neighbours, and to about 0.03 electron. A positive imbalance makes Vzz more positive, but uneven p orbitals, which aren't counted, often outweigh it.", "The isomer shift is against a source in Pt, from the density at the nucleus by a straight line that is fitted to the measured shifts of 12 sites. It misses those by nearly a fifth of their range, so the shift isn't given as a value.", "The remaining notes are on the crystal's structure and ground state.", "Another structure of this formula, one from OQMD in space group Cmcm, lies 26 meV per atom below the crystal."]}, "run_times": {"this_property": ["r²SCAN single point with electric field gradients (4 atoms, 12,960 k-points): 63 s on 16 vCPUs (Intel Xeon).", "r²SCAN single point with electric field gradients on a coarser k-mesh as a check (4 atoms, 5,376 k-points): 98 s on 4 vCPUs (Intel Xeon).", "r²SCAN single point (4 atoms, 2,873 k-points): 10 s on 16 vCPUs (Intel Xeon).", "Together these used 26 vCPU-minutes."]}}